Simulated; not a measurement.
{"formula": "CeMgSi2", "space_group": "I4_1/amd", "property": "magnetic moments under pressure", "method": {"name": "r²SCAN, from cells of slightly less and more volume with the shape and atoms relaxed, at 0 K", "program": "dft", "known_error": "In our tests of r²SCAN on three strongly magnetic metals, the net moment's fall with pressure was within 12% of the measured one in two of them, but three times too small in YFe₂, and in 29 crystals whose d ln m/d ln V was 1 or more, another meta-GGA found no magnetic order in half, and typically differed by a factor of two in the rest."}, "notes": ["The remaining notes are on the crystal's structure and ground state.", "r²SCAN leaves the 4f electron of trivalent Ce at the Fermi level, which can make an insulator a metal. A partly filled 4f shell has several states in r²SCAN, and a calculation can end in one that is up to 0.1 eV per atom above the lowest.", "r²SCAN can give a metal moments that are too large, or that the real one lacks, and can choose the wrong order."], "caution": "Some of these results are doubtful; see the notes after them.", "structure": {"origin_choice": 2, "cell": {"a": 4.259, "c": 36.88}, "sites": [["Ce", "8e", 0, 0.25, 0.2975], ["Mg", "8e", 0, 0.25, 0.125], ["Si", "8e", 0, 0.25, 0.7642], ["Si", "8e", 0, 0.25, 0.8269]], "relaxed_in": "r²SCAN", "starting_structure": "a calculated one from the Materials Project"}, "values": {"log_moment_slope_with_log_volume": 0.95, "hydrostatic_bulk_modulus_GPa": 70.3}, "ground_state": {"method": "r²SCAN", "program": "dft", "energy_above_hull_meV_per_atom": 0, "magnetic_order": "antiferromagnetic"}, "notes_on_the_results": {"notes": ["With 2% less and more volume (steps of 0.02 in ln V), and the shape and atoms relaxed, in the same magnetic order, the pressure changes by +1.46 and −1.35 GPa, which is a bulk modulus of 70.3 GPa. Each 1% of volume changes a by 0.37% and c by 0.25%.", "The integral of the spin density's size, which is 0.28 μB per atom, changes by −1.98% when squeezed and by +1.81% when stretched, so d ln m/d ln V is 0.95.", "Its elastic constants didn't settle whether the structure is mechanically stable, and these results are for it with its symmetry kept.", "The remaining notes are on the crystal's structure and ground state.", "In its magnetic order, a distortion shifts atoms by up to 0.02 Å, which is averaged out in the structure that is given."]}, "run_times": {"this_property": ["r²SCAN relaxation in a fixed cell, with its SCF unconverged, 8 runs (32 atoms, 144 k-points, spin-polarised): 5.1 to 7.0 min each on 16 vCPUs (AMD EPYC), summing to 47 min.", "r²SCAN relaxation in a fixed cell, 8 runs (32 atoms, 144 k-points, spin-polarised): from 33 min to 87 min (both of those: 4 steps) on 32 vCPUs, summing to 6.6 h.", "r²SCAN relaxation in a fixed cell (32 atoms, 144 k-points, spin-polarised, 8 steps): 19 min on 16 vCPUs (AMD EPYC).", "Together these used 228 vCPU-hours."]}}